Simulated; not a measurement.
{"formula": "Nb8Au", "space_group": "I4/mmm", "property": "electric field gradients and quadrupole couplings", "method": {"name": "r²SCAN", "program": "dft", "known_error": "These runs use's own PAW data, which differ from the ground state's."}, "notes": ["The gradients are for atoms at rest. Vzz is the tensor's principal value of largest size. A coupling is the size of eQVzz/h, for the isotope's tabulated quadrupole moment Q (Stone, IAEA, INDC(NDS)-0833, 2021). A site's number counts its element's sites in the structure's order.", "Spin–orbit coupling is left out, which can move the gradients at and beside Au. In our tests it moved some heavy elements' by next to nothing, and Bi's in Bi₂Se₃ by over half."], "caution": "Some of these results are doubtful; see the notes after them.", "values": {"sites": {"Nb1": {"Vzz_1e21_V_per_m2": 1.17, "asymmetry": 0.5, "isotope": "93Nb", "quadrupole_coupling_size_MHz": 9.07, "highest_NQR_line_MHz": 1.48}, "Nb2": {"Vzz_1e21_V_per_m2": 5.37, "asymmetry": 0.16, "isotope": "93Nb", "quadrupole_coupling_size_MHz": 41.5, "highest_NQR_line_MHz": 6.91}, "Au": {"Vzz_1e21_V_per_m2": 14.1, "asymmetry": 0.0, "Vzz_axis": "along c", "isotope": "197Au", "quadrupole_coupling_size_MHz": 186, "highest_NQR_line_MHz": 93.1}}}, "structure": {"cell": {"a": 9.737, "c": 3.404}, "sites": [["Nb", "8h", 0.3312, 0.3312, 0], ["Nb", "8i", 0.3315, 0, 0], ["Au", "2a", 0, 0, 0]], "relaxed_in": "r²SCAN", "starting_structure": "a guess, made by putting other elements into another crystal's structure, and relaxing or resizing it with learned potentials"}, "ground_state": {"method": "r²SCAN", "program": "dft", "energy_above_hull_meV_per_atom": 3, "magnetic_order": "none"}, "notes_on_the_results": {"notes": ["By Löwdin's projections in the DFT code, Au's d orbitals hold 9.44 electrons, and dxy + dx²−y² − (dxz + dyz)/2 − dz² is −0.05, with z along the axis of Vzz. These counts move charge from anions to cations, so they compare only between sites with like neighbours, and to about 0.03 electron. A positive imbalance makes Vzz more positive, but uneven p orbitals, which aren't counted, often outweigh it.", "The gradient at Au is less sure than the known error says. Those of linear gold(I) were 11 to 38% too small, and those of square-planar gold(III) up to 1.9 mm/s off, most of all where the measured one is near zero.", "At Nb1 and Nb2, a coarser mesh of k-points may change the gradient by up to a quarter, or by 0.04 × 10²¹ V/m² where it is small."]}, "run_times": {"this_property": ["r²SCAN single point with electric field gradients (9 atoms, 2,592 k-points): 62 s on 4 vCPUs (Intel Xeon).", "r²SCAN single point with electric field gradients on a coarser k-mesh as a check (9 atoms, 1,280 k-points): 33 s on 4 vCPUs (Intel Xeon).", "r²SCAN single point (9 atoms, 648 k-points): 20 s on 4 vCPUs (AMD EPYC).", "Together these used 7.7 vCPU-minutes."]}}